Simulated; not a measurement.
{"material": "amorphous Al₀.₈Ca₀.₂O₁.₄ on GaP", "family": "amorphous insulators on silicon, germanium and other cubic channels", "design": {"channel": "GaP", "host": "Al", "guest": "Ca", "share": 0.2, "nitrogen": 0}, "what": "one periodic stack of amorphous Al₀.₈Ca₀.₂O₁.₄ and GaP(001), with two interfaces", "formula": "Al48Ca12Ga48O96P40", "method": "A stack is periodic, with two abrupt interfaces on GaP(001), and has no native oxide, interlayer, hydrogen or fixed charge. Both of the channel's faces end in Ga. The insulator has just enough extra anions to take the electrons of the faces' cut bonds. The insulator was melted and quenched between the faces by the learned potential PET-MAD, with every mass set to 25 u, under restraints that keep the channel whole, its back bonds free of anions, the anions apart and the film unpolarised. Then r²SCAN relaxed it for up to about eight steps at one k-point, with the channel's inner planes held, and lined up the two sides by the potentials at their atoms. The insulator's edges are medians over 6 cells of the glass alone, which PET-MAD quenched and r²SCAN relaxed. They are from PBE0 with 1/ε∞ of exact exchange, in one snapshot of PET-MAD's zero-point and 300 K vibrations. The channel's edges are HSE06's at r²SCAN's lattice, with the valence edge raised as spin–orbit coupling raises r²SCAN's. The code is our DFT code, but for the channel's lattice and spin–orbit shift and the glass's ε∞, which are VASP's.", "check_against_measurements": {"summary": "This method failed its check, against internal photoemission from one group on 12 channels and photoemission from seven groups on silicon. Between channels, a change in the insulator's conduction edge over the channel's valence edge was 0.68 eV off (root mean square), where 0.5 was allowed and predicting no change gives 0.70. A change of insulator was 0.69 eV off for electrons, against 0.64, and 0.87 for holes, against 0.92. Without silica, both were about twice as far off as predicting no change. Against internal photoemission, the conduction edges of insulators other than silica lay 0.5 eV too low on silicon, on average, and 0.5 eV too high on germanium. Barriers for holes were 0.7 eV too high on average, and Al₂O₃'s and HfO₂'s on silicon 0.9 to 2.3 eV too high. Nine of the alloy channels weren't compared, SiGe among them. The channel's gap, which the barrier for electrons subtracts, is unchecked, as are the density, the permittivity and the bonds.", "properties": {}}, "caveats": ["The potential feels no long-range field, and it sets where the ions near the interface end up, and so the interface's dipole. Melting eight pairs again in r²SCAN moved their mean barriers by up to 0.7 eV, and the standard errors leave that out.", "A stack has a gap if r²SCAN gives it over 0.3 eV at its one k-point. The others are averaged in, and the mean is unsound if they are the majority.", "By our own rule, a cell is partly crystallised if its cations' strongest Bragg peak is over half a perfect crystal's. Glassy ones have 0.15 to 0.4 of it, and some lie between.", "The hybrid's gaps of these glasses can miss those of real films by about 2 eV either way. Silica's is 9.9 eV against a measured 8.9 (Afanas'ev and Stesmans, 2000)."], "against_photoemission": "This very pair wasn't compared. In the check's Al₂O₃ on GaP, the insulator's conduction edge over the channel's valence edge is 0.21 eV below one group's measured value, and the barrier for holes is 1.27 eV above what follows from that group's gap of the insulator. This design may miss by another amount.", "this_stack": {"electron_barrier_ev": 2.323, "hole_barrier_ev": 2.426, "r2scan_gap_at_one_k_point_ev": 1.519}, "mean_of_all_stacks": {"electron_barrier_ev": 1.882, "hole_barrier_ev": 2.866, "percent_with_a_gap": 100.0}, "partly_crystallised": false, "strongest_bragg_peak_of_the_cations": 0.221, "mean_atom_of_the_channel_faces": {"bonds_to_insulator_anions": 1.875, "bonds_to_insulator_cations": 0.062, "bonds_along_the_face": 0.0, "share_with_under_four_bonds": 0.125}, "largest_force_left_ev_angstrom": 0.052, "quench_ps": 13.8, "structure_from_learned_potential": {"lattice_angstrom": [[10.9, 0.0, 0.0], [0.0, 10.9, 0.0], [0.0, 0.0, 32.741]], "sites_fractional": [["Ga", 0.0208, 0.0172, 0.419], ["Ga", 0.2326, 0.2236, 0.4105], ["Ga", 0.9906, 0.4606, 0.4246], ["Ga", 0.2909, 0.8087, 0.4232], ["Ga", 0.5284, 0.0217, 0.4084], ["Ga", 0.7514, 0.2628, 0.4082], ["Ga", 0.4954, 0.5247, 0.423], ["Ga", 0.7398, 0.7261, 0.4181], ["P", 0.1245, 0.3742, 0.3742], ["P", 0.3781, 0.1241, 0.3706], ["P", 0.133, 0.8813, 0.378], ["P", 0.373, 0.6442, 0.3798], ["P", 0.6098, 0.3869, 0.3747], ["P", 0.8802, 0.124, 0.375], ["P", 0.6368, 0.8694, 0.3742], ["P", 0.887, 0.6167, 0.3796], ["Ga", 0.0012, 0.2498, 0.3324], ["Ga", 0.2509, 0.9991, 0.3317], ["Ga", 0.0022, 0.7484, 0.336], ["Ga", 0.2504, 0.5064, 0.3351], ["Ga", 0.501, 0.2553, 0.332], ["Ga", 0.7553, 0.0006, 0.3331], ["Ga", 0.5022, 0.7534, 0.3335], ["Ga", 0.7519, 0.5034, 0.3351], ["P", 0.125, 0.125, 0.2913], ["P", 0.375, 0.375, 0.2913], ["P", 0.125, 0.625, 0.2913], ["P", 0.375, 0.875, 0.2913], ["P", 0.625, 0.125, 0.2913], ["P", 0.875, 0.375, 0.2913], ["P", 0.625, 0.625, 0.2913], ["P", 0.875, 0.875, 0.2913], ["Ga", 0.0, 0.0, 0.2497], ["Ga", 0.25, 0.25, 0.2497], ["Ga", 0.0, 0.5, 0.2497], ["Ga", 0.25, 0.75, 0.2497], ["Ga", 0.5, 0.0, 0.2497], ["Ga", 0.75, 0.25, 0.2497], ["Ga", 0.5, 0.5, 0.2497], ["Ga", 0.75, 0.75, 0.2497], ["P", 0.125, 0.375, 0.2081], ["P", 0.375, 0.125, 0.2081], ["P", 0.125, 0.875, 0.2081], ["P", 0.375, 0.625, 0.2081], ["P", 0.625, 0.375, 0.2081], ["P", 0.875, 0.125, 0.2081], ["P", 0.625, 0.875, 0.2081], ["P", 0.875, 0.625, 0.2081], ["Ga", 0.0, 0.25, 0.1665], ["Ga", 0.25, 0.0, 0.1665], ["Ga", 0.0, 0.75, 0.1665], ["Ga", 0.25, 0.5, 0.1665], ["Ga", 0.5, 0.25, 0.1665], ["Ga", 0.75, 0.0, 0.1665], ["Ga", 0.5, 0.75, 0.1665], ["Ga", 0.75, 0.5, 0.1665], ["P", 0.125, 0.125, 0.1248], ["P", 0.375, 0.375, 0.1248], ["P", 0.125, 0.625, 0.1248], ["P", 0.375, 0.875, 0.1248], ["P", 0.625, 0.125, 0.1248], ["P", 0.875, 0.375, 0.1248], ["P", 0.625, 0.625, 0.1248], ["P", 0.875, 0.875, 0.1248], ["Ga", 0.003, 0.9934, 0.0821], ["Ga", 0.2472, 0.2544, 0.0851], ["Ga", 0.9976, 0.5018, 0.0822], ["Ga", 0.2477, 0.7544, 0.0815], ["Ga", 0.5028, 0.9944, 0.0845], ["Ga", 0.7523, 0.2502, 0.0856], ["Ga", 0.502, 0.4967, 0.0838], ["Ga", 0.7597, 0.7453, 0.0838], ["P", 0.1178, 0.3673, 0.0408], ["P", 0.3688, 0.1235, 0.0467], ["P", 0.1247, 0.8736, 0.0352], ["P", 0.3874, 0.6299, 0.042], ["P", 0.6331, 0.3749, 0.0416], ["P", 0.8729, 0.1247, 0.0463], ["P", 0.6352, 0.8694, 0.0446], ["P", 0.8853, 0.6328, 0.0367], ["Ga", 0.0078, 0.2144, 0.0005], ["Ga", 0.2396, 0.0234, 0.9983], ["Ga", 0.0205, 0.7408, 0.9854], ["Ga", 0.227, 0.5256, 0.0146], ["Ga", 0.5305, 0.2108, 0.0143], ["Ga", 0.7511, 0.004, 0.0038], ["Ga", 0.5398, 0.7322, 0.0005], ["Ga", 0.7432, 0.5177, 0.0008], ["Ca", 0.9032, 0.0775, 0.6398], ["O", 0.2777, 0.3017, 0.6119], ["O", 0.8377, 0.3874, 0.4413], ["O", 0.8635, 0.1696, 0.5802], ["Al", 0.372, 0.9836, 0.8782], ["Al", 0.8492, 0.4678, 0.8461], ["O", 0.0302, 0.1896, 0.7456], ["O", 0.7459, 0.3951, 0.5649], ["O", 0.6028, 0.1844, 0.8387], ["O", 0.3345, 0.6942, 0.6496], ["O", 0.9773, 0.5919, 0.8452], ["O", 0.5312, 0.3534, 0.779], ["Al", 0.7055, 0.274, 0.8738], ["O", 0.7495, 0.5891, 0.8732], ["O", 0.8471, 0.9678, 0.9617], ["O", 0.9021, 0.6118, 0.6795], ["O", 0.2362, 0.3401, 0.7239], ["O", 0.4093, 0.5402, 0.7414], ["Al", 0.8728, 0.3305, 0.5898], ["O", 0.6368, 0.1414, 0.4303], ["O", 0.8524, 0.3555, 0.6428], ["Al", 0.3871, 0.9769, 0.7197], ["O", 0.3929, 0.1824, 0.5591], ["O", 0.105, 0.9211, 0.5512], ["Al", 0.2633, 0.7319, 0.865], ["O", 0.0919, 0.1927, 0.661], ["Al", 0.1217, 0.3137, 0.6228], ["O", 0.634, 0.5436, 0.5238], ["O", 0.035, 0.3339, 0.5785], ["O", 0.7737, 0.1096, 0.8876], ["Al", 0.1085, 0.993, 0.8463], ["Al", 0.5358, 0.4391, 0.7345], ["O", 0.4779, 0.1122, 0.4905], ["O", 0.1534, 0.5766, 0.7689], ["Al", 0.0106, 0.5525, 0.7922], ["O", 0.3497, 0.0133, 0.959], ["Al", 0.9376, 0.5013, 0.6426], ["Ca", 0.3266, 0.1715, 0.8055], ["O", 0.5218, 0.6113, 0.8996], ["O", 0.2714, 0.0173, 0.6077], ["O", 0.2184, 0.6045, 0.891], ["O", 0.6237, 0.7441, 0.8052], ["Al", 0.2601, 0.422, 0.4734], ["O", 0.0487, 0.44, 0.9399], ["Al", 0.0329, 0.8627, 0.597], ["O", 0.0649, 0.9494, 0.6429], ["Al", 0.6553, 0.2717, 0.7956], ["Al", 0.4758, 0.8174, 0.8032], ["O", 0.4615, 0.9627, 0.8304], ["O", 0.9972, 0.8963, 0.7418], ["Ca", 0.0525, 0.7792, 0.6841], ["Al", 0.8932, 0.0782, 0.9257], ["Al", 0.0964, 0.8545, 0.4997], ["O", 0.2998, 0.7796, 0.5718], ["Al", 0.6527, 0.5215, 0.9153], ["O", 0.4697, 0.4302, 0.5625], ["O", 0.4238, 0.9178, 0.44], ["Ca", 0.0576, 0.5263, 0.5384], ["Ca", 0.4591, 0.705, 0.7022], ["O", 0.6204, 0.2056, 0.5427], ["Ca", 0.8149, 0.8396, 0.7737], ["Al", 0.7378, 0.859, 0.5806], ["O", 0.0048, 0.7094, 0.927], ["O", 0.7251, 0.9802, 0.8192], ["O", 0.646, 0.5891, 0.4411], ["Al", 0.7606, 0.1187, 0.545], ["Al", 0.8425, 0.5372, 0.7228], ["O", 0.5244, 0.8369, 0.9569], ["Ca", 0.2098, 0.8029, 0.773], ["Ca", 0.7103, 0.279, 0.6896], ["O", 0.2361, 0.942, 0.7013], ["O", 0.7708, 0.7259, 0.5515], ["O", 0.2444, 0.538, 0.5759], ["Al", 0.6039, 0.3783, 0.539], ["Ca", 0.021, 0.1396, 0.5022], ["O", 0.6041, 0.0908, 0.9832], ["O", 0.4974, 0.9279, 0.6834], ["O", 0.1222, 0.8174, 0.8517], ["O", 0.8592, 0.8156, 0.8509], ["O", 0.7246, 0.0818, 0.6709], ["Al", 0.3369, 0.2032, 0.5072], ["O", 0.318, 0.2798, 0.4556], ["Ca", 0.4281, 0.8562, 0.6191], ["Al", 0.0463, 0.0344, 0.7651], ["O", 0.9035, 0.5387, 0.5908], ["O", 0.1572, 0.6298, 0.979], ["Al", 0.9096, 0.3738, 0.932], ["Al", 0.9874, 0.7364, 0.8714], ["O", 0.2477, 0.0631, 0.5084], ["Al", 0.1928, 0.0406, 0.6591], ["Al", 0.3688, 0.2423, 0.7075], ["Al", 0.0809, 0.3145, 0.7027], ["O", 0.1065, 0.4705, 0.4671], ["O", 0.0826, 0.4299, 0.6582], ["O", 0.3295, 0.1441, 0.6668], ["O", 0.0163, 0.7243, 0.5129], ["Al", 0.5032, 0.9999, 0.9514], ["O", 0.7687, 0.2333, 0.7604], ["O", 0.4261, 0.9397, 0.5402], ["O", 0.5012, 0.3281, 0.6968], ["O", 0.8809, 0.9067, 0.5963], ["O", 0.396, 0.1224, 0.7431], ["O", 0.2554, 0.3473, 0.5228], ["O", 0.5149, 0.0737, 0.6125], ["Al", 0.6094, 0.9943, 0.6507], ["O", 0.3592, 0.8284, 0.895], ["O", 0.7922, 0.7926, 0.4644], ["O", 0.4129, 0.8469, 0.7539], ["O", 0.7175, 0.3828, 0.8286], ["O", 0.9857, 0.0058, 0.8881], ["O", 0.7862, 0.4658, 0.9501], ["O", 0.0078, 0.9561, 0.4714], ["O", 0.2414, 0.0626, 0.8669], ["O", 0.1021, 0.1561, 0.4378], ["Al", 0.5226, 0.0731, 0.5548], ["Al", 0.859, 0.718, 0.5039], ["O", 0.6381, 0.8543, 0.6226], ["Al", 0.634, 0.1852, 0.4824], ["O", 0.6735, 0.9846, 0.5526], ["O", 0.9488, 0.4032, 0.8038], ["O", 0.3528, 0.7226, 0.821], ["Al", 0.7752, 0.557, 0.555], ["O", 0.9103, 0.2237, 0.9534], ["O", 0.3046, 0.3841, 0.8081], ["O", 0.3854, 0.5239, 0.4684], ["Al", 0.3742, 0.971, 0.4882], ["Al", 0.2747, 0.4637, 0.7629], ["Ca", 0.4728, 0.4645, 0.84], ["O", 0.9399, 0.395, 0.7234], ["O", 0.8892, 0.6275, 0.7652], ["O", 0.5092, 0.045, 0.9005], ["O", 0.797, 0.1462, 0.4946], ["O", 0.1827, 0.0031, 0.7929], ["O", 0.6241, 0.8429, 0.8814], ["O", 0.8603, 0.3477, 0.8832], ["Al", 0.856, 0.9971, 0.8503], ["Al", 0.2385, 0.6714, 0.6068], ["O", 0.6271, 0.35, 0.4833], ["O", 0.1176, 0.1149, 0.9794], ["O", 0.6051, 0.3721, 0.9014], ["Al", 0.1129, 0.5774, 0.928], ["Al", 0.3187, 0.3947, 0.5703], ["Al", 0.2659, 0.9415, 0.5587], ["Al", 0.5068, 0.7668, 0.9076], ["Al", 0.7089, 0.7384, 0.8522], ["Al", 0.3666, 0.1561, 0.6127], ["O", 0.6853, 0.4934, 0.7212], ["O", 0.622, 0.6071, 0.9756], ["O", 0.0864, 0.7205, 0.6158], ["O", 0.2501, 0.8316, 0.4798], ["Al", 0.9156, 0.2931, 0.7654], ["O", 0.9695, 0.035, 0.8138], ["Ca", 0.4396, 0.6196, 0.5291], ["Al", 0.7256, 0.4825, 0.4749], ["Al", 0.6056, 0.0205, 0.8536], ["O", 0.8534, 0.5502, 0.5041]]}, "structure_after_r2scan": {"lattice_angstrom": [[10.9, 0.0, 0.0], [0.0, 10.9, 0.0], [0.0, 0.0, 32.741]], "sites_fractional": [["Ga", 0.0153, 0.0152, 0.4182], ["Ga", 0.2256, 0.2213, 0.4102], ["Ga", 0.9846, 0.4595, 0.4241], ["Ga", 0.2852, 0.8044, 0.4223], ["Ga", 0.5221, 0.0193, 0.4086], ["Ga", 0.7471, 0.2604, 0.4087], ["Ga", 0.4898, 0.5199, 0.4223], ["Ga", 0.7334, 0.7233, 0.4177], ["P", 0.1207, 0.3736, 0.3739], ["P", 0.3736, 0.1231, 0.3706], ["P", 0.1293, 0.8797, 0.3772], ["P", 0.3702, 0.6424, 0.3789], ["P", 0.6063, 0.3842, 0.3744], ["P", 0.8762, 0.1233, 0.3746], ["P", 0.6332, 0.8684, 0.3741], ["P", 0.8833, 0.6161, 0.3794], ["Ga", 0.9991, 0.248, 0.3324], ["Ga", 0.2486, 0.997, 0.3317], ["Ga", 0.0004, 0.7467, 0.336], ["Ga", 0.249, 0.505, 0.3352], ["Ga", 0.4985, 0.2526, 0.3319], ["Ga", 0.7526, 0.999, 0.333], ["Ga", 0.5002, 0.7517, 0.3334], ["Ga", 0.7494, 0.5014, 0.3352], ["P", 0.125, 0.125, 0.2913], ["P", 0.375, 0.375, 0.2913], ["P", 0.125, 0.625, 0.2913], ["P", 0.375, 0.875, 0.2913], ["P", 0.625, 0.125, 0.2913], ["P", 0.875, 0.375, 0.2913], ["P", 0.625, 0.625, 0.2913], ["P", 0.875, 0.875, 0.2913], ["Ga", 0.0, 0.0, 0.2497], ["Ga", 0.25, 0.25, 0.2497], ["Ga", 0.0, 0.5, 0.2497], ["Ga", 0.25, 0.75, 0.2497], ["Ga", 0.5, 0.0, 0.2497], ["Ga", 0.75, 0.25, 0.2497], ["Ga", 0.5, 0.5, 0.2497], ["Ga", 0.75, 0.75, 0.2497], ["P", 0.125, 0.375, 0.2081], ["P", 0.375, 0.125, 0.2081], ["P", 0.125, 0.875, 0.2081], ["P", 0.375, 0.625, 0.2081], ["P", 0.625, 0.375, 0.2081], ["P", 0.875, 0.125, 0.2081], ["P", 0.625, 0.875, 0.2081], ["P", 0.875, 0.625, 0.2081], ["Ga", 0.0, 0.25, 0.1665], ["Ga", 0.25, 0.0, 0.1665], ["Ga", 0.0, 0.75, 0.1665], ["Ga", 0.25, 0.5, 0.1665], ["Ga", 0.5, 0.25, 0.1665], ["Ga", 0.75, 0.0, 0.1665], ["Ga", 0.5, 0.75, 0.1665], ["Ga", 0.75, 0.5, 0.1665], ["P", 0.125, 0.125, 0.1248], ["P", 0.375, 0.375, 0.1248], ["P", 0.125, 0.625, 0.1248], ["P", 0.375, 0.875, 0.1248], ["P", 0.625, 0.125, 0.1248], ["P", 0.875, 0.375, 0.1248], ["P", 0.625, 0.625, 0.1248], ["P", 0.875, 0.875, 0.1248], ["Ga", 0.0026, 0.9939, 0.0815], ["Ga", 0.2472, 0.2536, 0.0844], ["Ga", 0.9974, 0.5017, 0.0816], ["Ga", 0.2465, 0.7544, 0.0809], ["Ga", 0.5013, 0.9958, 0.0839], ["Ga", 0.7517, 0.2503, 0.0852], ["Ga", 0.5008, 0.4975, 0.0836], ["Ga", 0.7583, 0.7463, 0.0833], ["P", 0.1159, 0.3656, 0.0396], ["P", 0.367, 0.1222, 0.0446], ["P", 0.1242, 0.8741, 0.0337], ["P", 0.3852, 0.6295, 0.0411], ["P", 0.6318, 0.3752, 0.0412], ["P", 0.8711, 0.1243, 0.0451], ["P", 0.6324, 0.8695, 0.0436], ["P", 0.8826, 0.6325, 0.0358], ["Ga", 0.0059, 0.214, 0.9985], ["Ga", 0.2369, 0.024, 0.9951], ["Ga", 0.0163, 0.7395, 0.9847], ["Ga", 0.2252, 0.5246, 0.0128], ["Ga", 0.5279, 0.2139, 0.0123], ["Ga", 0.7472, 0.0044, 0.0026], ["Ga", 0.5361, 0.7313, 0.9994], ["Ga", 0.7397, 0.5179, 0.9994], ["Ca", 0.8923, 0.0776, 0.6386], ["O", 0.267, 0.3009, 0.6103], ["O", 0.8313, 0.3866, 0.4399], ["O", 0.8568, 0.1664, 0.5776], ["Al", 0.3589, 0.9845, 0.8804], ["Al", 0.8376, 0.4673, 0.8456], ["O", 0.0144, 0.1876, 0.744], ["O", 0.7376, 0.3889, 0.5617], ["O", 0.591, 0.1841, 0.8376], ["O", 0.3256, 0.6891, 0.646], ["O", 0.9643, 0.5918, 0.8438], ["O", 0.5192, 0.3571, 0.7788], ["Al", 0.6962, 0.2727, 0.8734], ["O", 0.737, 0.5875, 0.8726], ["O", 0.8389, 0.9661, 0.9597], ["O", 0.8866, 0.6082, 0.6777], ["O", 0.2222, 0.3369, 0.7228], ["O", 0.3931, 0.5363, 0.7389], ["Al", 0.8639, 0.3274, 0.588], ["O", 0.6316, 0.1389, 0.4286], ["O", 0.8403, 0.3493, 0.6409], ["Al", 0.3742, 0.9733, 0.7196], ["O", 0.3845, 0.1782, 0.5579], ["O", 0.0921, 0.9224, 0.5493], ["Al", 0.252, 0.7303, 0.8643], ["O", 0.0804, 0.1898, 0.6598], ["Al", 0.1111, 0.3103, 0.6221], ["O", 0.6241, 0.5396, 0.5217], ["O", 0.027, 0.33, 0.5771], ["O", 0.7669, 0.112, 0.8864], ["Al", 0.0958, 0.9918, 0.8453], ["Al", 0.5224, 0.4381, 0.7335], ["O", 0.4684, 0.1081, 0.4871], ["O", 0.1405, 0.5743, 0.7674], ["Al", 0.9983, 0.5508, 0.7912], ["O", 0.3422, 0.015, 0.9537], ["Al", 0.9242, 0.4956, 0.642], ["Ca", 0.3111, 0.1671, 0.8052], ["O", 0.508, 0.6071, 0.8998], ["O", 0.2577, 0.019, 0.6059], ["O", 0.2084, 0.6007, 0.8893], ["O", 0.6119, 0.7432, 0.8045], ["Al", 0.2531, 0.4189, 0.4729], ["O", 0.0418, 0.4379, 0.9393], ["Al", 0.0226, 0.8619, 0.5959], ["O", 0.0535, 0.9475, 0.6417], ["Al", 0.6422, 0.2736, 0.7951], ["Al", 0.4634, 0.8154, 0.8031], ["O", 0.4462, 0.9608, 0.8301], ["O", 0.9807, 0.896, 0.7404], ["Ca", 0.0317, 0.778, 0.6835], ["Al", 0.8854, 0.0783, 0.9246], ["Al", 0.0887, 0.8493, 0.4988], ["O", 0.2839, 0.7817, 0.5697], ["Al", 0.642, 0.52, 0.9154], ["O", 0.4603, 0.4257, 0.5605], ["O", 0.4166, 0.9129, 0.4387], ["Ca", 0.0469, 0.522, 0.5376], ["Ca", 0.4387, 0.7016, 0.7012], ["O", 0.6105, 0.2004, 0.5407], ["Ca", 0.8053, 0.8349, 0.7753], ["Al", 0.7269, 0.8551, 0.5803], ["O", 0.9971, 0.7071, 0.926], ["O", 0.712, 0.9783, 0.819], ["O", 0.6411, 0.5847, 0.4388], ["Al", 0.7516, 0.1135, 0.5437], ["Al", 0.8283, 0.5357, 0.7217], ["O", 0.5145, 0.8364, 0.9562], ["Ca", 0.1963, 0.8003, 0.7733], ["Ca", 0.6973, 0.277, 0.6889], ["O", 0.2256, 0.9377, 0.6996], ["O", 0.7599, 0.7218, 0.5508], ["O", 0.2377, 0.5393, 0.5723], ["Al", 0.5942, 0.374, 0.5371], ["Ca", 0.0138, 0.1298, 0.5036], ["O", 0.5985, 0.0904, 0.9819], ["O", 0.4839, 0.9252, 0.6826], ["O", 0.1106, 0.8149, 0.8502], ["O", 0.8468, 0.8136, 0.8504], ["O", 0.712, 0.0819, 0.6679], ["Al", 0.3291, 0.1992, 0.5063], ["O", 0.3116, 0.2772, 0.4549], ["Ca", 0.414, 0.8547, 0.6179], ["Al", 0.0305, 0.033, 0.7643], ["O", 0.892, 0.5309, 0.5895], ["O", 0.1534, 0.6294, 0.9776], ["Al", 0.9025, 0.3723, 0.9309], ["Al", 0.9755, 0.7351, 0.8708], ["O", 0.2401, 0.0582, 0.5072], ["Al", 0.1814, 0.0384, 0.6584], ["Al", 0.3554, 0.2396, 0.7071], ["Al", 0.0669, 0.3115, 0.702], ["O", 0.1003, 0.469, 0.4661], ["O", 0.0699, 0.4265, 0.6569], ["O", 0.3171, 0.1432, 0.6656], ["O", 0.0075, 0.7199, 0.5117], ["Al", 0.4985, 0.9998, 0.9501], ["O", 0.7533, 0.2346, 0.7591], ["O", 0.418, 0.9375, 0.5394], ["O", 0.4883, 0.3244, 0.6964], ["O", 0.8703, 0.9049, 0.5945], ["O", 0.3816, 0.1195, 0.7424], ["O", 0.2469, 0.343, 0.5217], ["O", 0.5026, 0.0705, 0.6119], ["Al", 0.5965, 0.9909, 0.6503], ["O", 0.347, 0.8262, 0.8945], ["O", 0.783, 0.7904, 0.464], ["O", 0.3996, 0.8442, 0.7535], ["O", 0.7073, 0.3813, 0.8282], ["O", 0.9755, 0.0035, 0.8868], ["O", 0.7801, 0.4644, 0.949], ["O", 0.0018, 0.9503, 0.4696], ["O", 0.2295, 0.0612, 0.8656], ["O", 0.0946, 0.1542, 0.437], ["Al", 0.514, 0.0686, 0.5555], ["Al", 0.8497, 0.7159, 0.5037], ["O", 0.6253, 0.8516, 0.6215], ["Al", 0.6249, 0.1797, 0.4813], ["O", 0.6632, 0.9807, 0.5519], ["O", 0.9361, 0.4024, 0.8023], ["O", 0.341, 0.7193, 0.8202], ["Al", 0.7649, 0.5525, 0.5539], ["O", 0.9042, 0.2222, 0.9521], ["O", 0.2905, 0.3807, 0.807], ["O", 0.3784, 0.521, 0.467], ["Al", 0.3683, 0.966, 0.4874], ["Al", 0.261, 0.4606, 0.762], ["Ca", 0.4548, 0.4582, 0.8414], ["O", 0.9255, 0.3929, 0.7217], ["O", 0.8789, 0.6262, 0.7633], ["O", 0.5022, 0.0443, 0.899], ["O", 0.7876, 0.139, 0.4929], ["O", 0.168, 0.0012, 0.7914], ["O", 0.6101, 0.8381, 0.8807], ["O", 0.8525, 0.3475, 0.8822], ["Al", 0.8427, 0.9968, 0.8499], ["Al", 0.226, 0.6709, 0.6044], ["O", 0.6198, 0.3454, 0.4812], ["O", 0.113, 0.1134, 0.9763], ["O", 0.5961, 0.3696, 0.9015], ["Al", 0.1055, 0.5755, 0.9273], ["Al", 0.3088, 0.3934, 0.5691], ["Al", 0.2543, 0.9437, 0.5571], ["Al", 0.4939, 0.7631, 0.9074], ["Al", 0.696, 0.7359, 0.8518], ["Al", 0.3549, 0.155, 0.612], ["O", 0.671, 0.4934, 0.7193], ["O", 0.6172, 0.6059, 0.9737], ["O", 0.0738, 0.7179, 0.6136], ["O", 0.2423, 0.8278, 0.4784], ["Al", 0.9011, 0.2922, 0.7644], ["O", 0.9553, 0.0339, 0.8129], ["Ca", 0.4288, 0.6161, 0.5292], ["Al", 0.7173, 0.4799, 0.4741], ["Al", 0.5902, 0.0203, 0.8516], ["O", 0.8443, 0.5482, 0.5029]]}, "definitions": "The barrier for holes is the channel's valence edge less the insulator's, and that for electrons is the insulator's conduction edge less the channel's. By our own rule, the glass's valence edge passes over one filled level for every 20 anions, which in oxides usually puts it 0.2 to 0.7 eV under the highest, and with nitrogen can put it further. Its conduction edge passes over up to as many empty levels that are spread over fewer than ten atoms.", "run_times": ["r²SCAN and HSE06 on the channel's crystal in our DFT code (8 atoms): 15 s on 16 vCPUs (AMD EPYC).", "melt, quench and vibrations of the glass with PET-MAD, 6 runs (120 atoms): 2,624 to 3,227 s each on 4 vCPUs (AMD EPYC).", "r²SCAN relaxation of the glass in our DFT code, 6 runs (120 atoms): 98 to 275 s each on 16 vCPUs (AMD EPYC).", "levels of the glass in our DFT code, once with HSE06 and twice with dielectric-dependent PBE0, 6 runs (120 atoms): 168 to 495 s each on 16 vCPUs (AMD EPYC, Intel Xeon).", "melt and quench of the insulator on the channel with PET-MAD, 10 runs (244 atoms): 553 to 1,349 s each on 16 vCPUs (AMD EPYC, Intel Xeon).", "r²SCAN relaxation of the stack in our DFT code, 10 runs (244 atoms): 131 to 268 s each on 16 vCPUs (AMD EPYC, Intel Xeon)."]}